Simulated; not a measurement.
{"material": "amorphous La₀.₈Y₀.₂O₁.₂₉N₀.₁₄ on GaN", "family": "amorphous insulators on GaN and silicon carbide", "design": {"channel": "GaN", "host": "La", "guest": "Y", "share": 0.2, "nitrogen": 0.1}, "what": "one periodic stack of amorphous La₀.₈Y₀.₂O₁.₂₉N₀.₁₄ and GaN(0001), with two interfaces", "formula": "Ga120La32Y8H18N126O60", "method": "Quenched from the melt with the learned potential PET-MAD, and partly relaxed in r²SCAN with the channel's inner planes held. The barriers use this stack's line-up, HSE06 edges for the channel, and dielectric-dependent PBE0 edges for the vibrating glass. The channel is two mirrored halves, whose backs are capped with hydrogen and face each other across a gap.", "check_against_measurements": {"summary": "Barriers for holes were compared with 18 photoemission values from three groups, mostly of simple oxides on GaN. A change of insulator within one group's values was 0.63 eV off, against 1.03 eV for predicting no change, but among the metal oxides alone it was hardly better than predicting no change. Barriers for electrons failed the same check (1.6 eV off, no better than no change), and oxynitrides, the interface's own dipole and the other properties are unchecked.", "properties": {"barrier for holes": {"bar": "missed, with an error in a change of 0.63 eV, where 0.5 was allowed and predicting no change gives 1.03", "least_change_taken_as_resolved": "0.65 eV"}}, "failed": {"barrier for electrons": "an error in a change of 1.63 eV, against a bar of 0.50 and 1.60 for predicting no change"}}, "known_limit": "Against 12 measured cases on GaN and SiC, ten of this method's conduction edges were within about 0.8 eV, as often high as low. MgO's was about 3 eV too low, and that of an oxide of Al and Ti 1.5 eV too high. So a change in the barrier for electrons between insulators was no better than predicting none.", "caveats": ["By our own rule, a cell is partly crystallised if its cations' strongest Bragg peak is over half a perfect crystal's. Glassy ones have 0.15 to 0.4 of it, and some lie between.", "The hybrid's gaps of these glasses can miss those of real films by about 2 eV either way. Silica's is 9.9 eV against a measured 8.9 (Afanas'ev and Stesmans, 2000), and MgO's barriers on GaN are 2.3 eV for holes and 0.1 for electrons, against a measured 1.2 and 2.8 (Supardan and colleagues, 2019)."], "against_photoemission": "This very pair wasn't compared. In the check's La₂O₃ on GaN, the barrier for holes is 0.97 eV below one group's measured value. Nitrogen moves the valence edge, and this design may miss by another amount.", "quench_ps": 13.8, "partly_crystallised": false, "strongest_bragg_peak_of_the_cations": 0.263, "barriers_ev": {"electrons": 0.724, "holes": -0.044}, "r2scan_gap_at_one_k_point_ev": 0.023, "largest_force_left_ev_angstrom": 0.417, "structure_from_learned_potential": {"lattice_angstrom": [[9.567, 5.524, 0.0], [-9.567, 5.524, 0.0], [0.0, 0.0, 48.981]], "sites_fractional": [["Ga", 0.9974, 0.5018, 0.5624], ["Ga", 0.1588, 0.831, 0.5706], ["Ga", 0.998, 0.9983, 0.5758], ["Ga", 0.1682, 0.3421, 0.5742], ["Ga", 0.3305, 0.6738, 0.5736], ["Ga", 0.341, 0.1638, 0.5739], ["Ga", 0.4969, 0.4933, 0.5739], ["Ga", 0.6596, 0.8259, 0.5762], ["Ga", 0.5018, 0.9998, 0.5627], ["Ga", 0.6724, 0.3342, 0.5738], ["Ga", 0.829, 0.6697, 0.5729], ["Ga", 0.828, 0.1579, 0.5739], ["N", 0.1657, 0.6679, 0.5581], ["N", 0.3316, 0.9964, 0.5586], ["N", 0.1699, 0.1701, 0.5631], ["N", 0.3338, 0.5058, 0.5609], ["N", 0.4999, 0.8316, 0.559], ["N", 0.5037, 0.3304, 0.5603], ["N", 0.6592, 0.6628, 0.5604], ["N", 0.8296, 0.9932, 0.5613], ["N", 0.6692, 0.1681, 0.5591], ["N", 0.8309, 0.5035, 0.5585], ["N", 0.9954, 0.8355, 0.5592], ["N", 0.9959, 0.3309, 0.5604], ["Ga", 0.1696, 0.6693, 0.518], ["Ga", 0.3312, 0.0003, 0.5182], ["Ga", 0.1666, 0.1664, 0.5211], ["Ga", 0.334, 0.5007, 0.5204], ["Ga", 0.5009, 0.8303, 0.5187], ["Ga", 0.5003, 0.3333, 0.5202], ["Ga", 0.6651, 0.6663, 0.5204], ["Ga", 0.8326, 0.9976, 0.5208], ["Ga", 0.6699, 0.1698, 0.5186], ["Ga", 0.8301, 0.5009, 0.5183], ["Ga", 0.9982, 0.8339, 0.5196], ["Ga", 1.0, 0.3301, 0.5189], ["N", 0.0, 0.5, 0.5067], ["N", 0.1667, 0.8333, 0.5067], ["N", 0.0, 0.0, 0.5067], ["N", 0.1667, 0.3333, 0.5067], ["N", 0.3333, 0.6667, 0.5067], ["N", 0.3333, 0.1667, 0.5067], ["N", 0.5, 0.5, 0.5067], ["N", 0.6667, 0.8333, 0.5067], ["N", 0.5, 0.0, 0.5067], ["N", 0.6667, 0.3333, 0.5067], ["N", 0.8333, 0.6667, 0.5067], ["N", 0.8333, 0.1667, 0.5067], ["Ga", 0.0, 0.5, 0.4668], ["Ga", 0.1667, 0.8333, 0.4668], ["Ga", 0.0, 0.0, 0.4668], ["Ga", 0.1667, 0.3333, 0.4668], ["Ga", 0.3333, 0.6667, 0.4668], ["Ga", 0.3333, 0.1667, 0.4668], ["Ga", 0.5, 0.5, 0.4668], ["Ga", 0.6667, 0.8333, 0.4668], ["Ga", 0.5, 0.0, 0.4668], ["Ga", 0.6667, 0.3333, 0.4668], ["Ga", 0.8333, 0.6667, 0.4668], ["Ga", 0.8333, 0.1667, 0.4668], ["N", 0.1667, 0.6667, 0.4537], ["N", 0.3333, 1.0, 0.4537], ["N", 0.1667, 0.1667, 0.4537], ["N", 0.3333, 0.5, 0.4537], ["N", 0.5, 0.8333, 0.4537], ["N", 0.5, 0.3333, 0.4537], ["N", 0.6667, 0.6667, 0.4537], ["N", 0.8333, 1.0, 0.4537], ["N", 0.6667, 0.1667, 0.4537], ["N", 0.8333, 0.5, 0.4537], ["N", 0.0, 0.8333, 0.4537], ["N", 1.0, 0.3333, 0.4537], ["Ga", 0.1667, 0.6667, 0.4138], ["Ga", 0.3333, 1.0, 0.4138], ["Ga", 0.1667, 0.1667, 0.4138], ["Ga", 0.3333, 0.5, 0.4138], ["Ga", 0.5, 0.8333, 0.4138], ["Ga", 0.5, 0.3333, 0.4138], ["Ga", 0.6667, 0.6667, 0.4138], ["Ga", 0.8333, 1.0, 0.4138], ["Ga", 0.6667, 0.1667, 0.4138], ["Ga", 0.8333, 0.5, 0.4138], ["Ga", 0.0, 0.8333, 0.4138], ["Ga", 1.0, 0.3333, 0.4138], ["N", 0.0, 0.5, 0.4007], ["N", 0.1667, 0.8333, 0.4007], ["N", 0.0, 0.0, 0.4007], ["N", 0.1667, 0.3333, 0.4007], ["N", 0.3333, 0.6667, 0.4007], ["N", 0.3333, 0.1667, 0.4007], ["N", 0.5, 0.5, 0.4007], ["N", 0.6667, 0.8333, 0.4007], ["N", 0.5, 0.0, 0.4007], ["N", 0.6667, 0.3333, 0.4007], ["N", 0.8333, 0.6667, 0.4007], ["N", 0.8333, 0.1667, 0.4007], ["Ga", 0.0, 0.5, 0.3607], ["Ga", 0.1667, 0.8333, 0.3607], ["Ga", 0.0, 0.0, 0.3607], ["Ga", 0.1667, 0.3333, 0.3607], ["Ga", 0.3333, 0.6667, 0.3607], ["Ga", 0.3333, 0.1667, 0.3607], ["Ga", 0.5, 0.5, 0.3607], ["Ga", 0.6667, 0.8333, 0.3607], ["Ga", 0.5, 0.0, 0.3607], ["Ga", 0.6667, 0.3333, 0.3607], ["Ga", 0.8333, 0.6667, 0.3607], ["Ga", 0.8333, 0.1667, 0.3607], ["N", 0.1667, 0.6667, 0.3477], ["N", 0.3333, 1.0, 0.3477], ["N", 0.1667, 0.1667, 0.3477], ["N", 0.3333, 0.5, 0.3477], ["N", 0.5, 0.8333, 0.3477], ["N", 0.5, 0.3333, 0.3477], ["N", 0.6667, 0.6667, 0.3477], ["N", 0.8333, 1.0, 0.3477], ["N", 0.6667, 0.1667, 0.3477], ["N", 0.8333, 0.5, 0.3477], ["N", 0.0, 0.8333, 0.3477], ["N", 1.0, 0.3333, 0.3477], ["H", 0.3333, 1.0, 0.3268], ["H", 0.1667, 0.1667, 0.3268], ["H", 0.3333, 0.5, 0.3268], ["H", 0.5, 0.8333, 0.3268], ["H", 0.6667, 0.6667, 0.3268], ["H", 0.6667, 0.1667, 0.3268], ["H", 0.8333, 0.5, 0.3268], ["H", 0.0, 0.8333, 0.3268], ["H", 1.0, 0.3333, 0.3268], ["Ga", 0.9932, 0.4903, 0.0005], ["Ga", 0.1803, 0.8179, 0.999], ["Ga", 0.0029, 0.9911, 0.9995], ["Ga", 0.1705, 0.3374, 0.9973], ["Ga", 0.3287, 0.6854, 0.9986], ["Ga", 0.3247, 0.1564, 0.9999], ["Ga", 0.5005, 0.5043, 0.0127], ["Ga", 0.6624, 0.8328, 0.998], ["Ga", 0.5104, 0.0099, 0.9974], ["Ga", 0.6652, 0.336, 0.9994], ["Ga", 0.8407, 0.6686, 0.0079], ["Ga", 0.8451, 0.1592, 0.9992], ["N", 0.1571, 0.6514, 0.0158], ["N", 0.3372, 0.9977, 0.0121], ["N", 0.1638, 0.1669, 0.0119], ["N", 0.335, 0.5106, 0.0121], ["N", 0.5017, 0.8389, 0.0123], ["N", 0.4942, 0.3298, 0.0135], ["N", 0.6722, 0.6706, 0.0132], ["N", 0.8338, 0.9887, 0.0129], ["N", 0.6783, 0.174, 0.0118], ["N", 0.8304, 0.4971, 0.0139], ["N", 0.0132, 0.8295, 0.0136], ["N", 0.0044, 0.3295, 0.0129], ["Ga", 0.1652, 0.6652, 0.0543], ["Ga", 0.3342, 0.9991, 0.0526], ["Ga", 0.1661, 0.1673, 0.0524], ["Ga", 0.3274, 0.501, 0.0537], ["Ga", 0.5, 0.8345, 0.0525], ["Ga", 0.4994, 0.3283, 0.0544], ["Ga", 0.6699, 0.6714, 0.0553], ["Ga", 0.8336, 0.9993, 0.0527], ["Ga", 0.6685, 0.1666, 0.0522], ["Ga", 0.8336, 0.4975, 0.0542], ["Ga", 0.0048, 0.8357, 0.0539], ["Ga", 0.0002, 0.3324, 0.0527], ["N", 0.0, 0.5, 0.0661], ["N", 0.1667, 0.8333, 0.0661], ["N", 0.0, 0.0, 0.0661], ["N", 0.1667, 0.3333, 0.0661], ["N", 0.3333, 0.6667, 0.0661], ["N", 0.3333, 0.1667, 0.0661], ["N", 0.5, 0.5, 0.0661], ["N", 0.6667, 0.8333, 0.0661], ["N", 0.5, 0.0, 0.0661], ["N", 0.6667, 0.3333, 0.0661], ["N", 0.8333, 0.6667, 0.0661], ["N", 0.8333, 0.1667, 0.0661], ["Ga", 0.0, 0.5, 0.106], ["Ga", 0.1667, 0.8333, 0.106], ["Ga", 0.0, 0.0, 0.106], ["Ga", 0.1667, 0.3333, 0.106], ["Ga", 0.3333, 0.6667, 0.106], ["Ga", 0.3333, 0.1667, 0.106], ["Ga", 0.5, 0.5, 0.106], ["Ga", 0.6667, 0.8333, 0.106], ["Ga", 0.5, 0.0, 0.106], ["Ga", 0.6667, 0.3333, 0.106], ["Ga", 0.8333, 0.6667, 0.106], ["Ga", 0.8333, 0.1667, 0.106], ["N", 0.1667, 0.6667, 0.1191], ["N", 0.3333, 1.0, 0.1191], ["N", 0.1667, 0.1667, 0.1191], ["N", 0.3333, 0.5, 0.1191], ["N", 0.5, 0.8333, 0.1191], ["N", 0.5, 0.3333, 0.1191], ["N", 0.6667, 0.6667, 0.1191], ["N", 0.8333, 1.0, 0.1191], ["N", 0.6667, 0.1667, 0.1191], ["N", 0.8333, 0.5, 0.1191], ["N", 0.0, 0.8333, 0.1191], ["N", 1.0, 0.3333, 0.1191], ["Ga", 0.1667, 0.6667, 0.1591], ["Ga", 0.3333, 1.0, 0.1591], ["Ga", 0.1667, 0.1667, 0.1591], ["Ga", 0.3333, 0.5, 0.1591], ["Ga", 0.5, 0.8333, 0.1591], ["Ga", 0.5, 0.3333, 0.1591], ["Ga", 0.6667, 0.6667, 0.1591], ["Ga", 0.8333, 1.0, 0.1591], ["Ga", 0.6667, 0.1667, 0.1591], ["Ga", 0.8333, 0.5, 0.1591], ["Ga", 0.0, 0.8333, 0.1591], ["Ga", 1.0, 0.3333, 0.1591], ["N", 0.0, 0.5, 0.1721], ["N", 0.1667, 0.8333, 0.1721], ["N", 0.0, 0.0, 0.1721], ["N", 0.1667, 0.3333, 0.1721], ["N", 0.3333, 0.6667, 0.1721], ["N", 0.3333, 0.1667, 0.1721], ["N", 0.5, 0.5, 0.1721], ["N", 0.6667, 0.8333, 0.1721], ["N", 0.5, 0.0, 0.1721], ["N", 0.6667, 0.3333, 0.1721], ["N", 0.8333, 0.6667, 0.1721], ["N", 0.8333, 0.1667, 0.1721], ["Ga", 0.0, 0.5, 0.2121], ["Ga", 0.1667, 0.8333, 0.2121], ["Ga", 0.0, 0.0, 0.2121], ["Ga", 0.1667, 0.3333, 0.2121], ["Ga", 0.3333, 0.6667, 0.2121], ["Ga", 0.3333, 0.1667, 0.2121], ["Ga", 0.5, 0.5, 0.2121], ["Ga", 0.6667, 0.8333, 0.2121], ["Ga", 0.5, 0.0, 0.2121], ["Ga", 0.6667, 0.3333, 0.2121], ["Ga", 0.8333, 0.6667, 0.2121], ["Ga", 0.8333, 0.1667, 0.2121], ["N", 0.1667, 0.6667, 0.2252], ["N", 0.3333, 1.0, 0.2252], ["N", 0.1667, 0.1667, 0.2252], ["N", 0.3333, 0.5, 0.2252], ["N", 0.5, 0.8333, 0.2252], ["N", 0.5, 0.3333, 0.2252], ["N", 0.6667, 0.6667, 0.2252], ["N", 0.8333, 1.0, 0.2252], ["N", 0.6667, 0.1667, 0.2252], ["N", 0.8333, 0.5, 0.2252], ["N", 0.0, 0.8333, 0.2252], ["N", 1.0, 0.3333, 0.2252], ["H", 0.3333, 1.0, 0.246], ["H", 0.1667, 0.1667, 0.246], ["H", 0.3333, 0.5, 0.246], ["H", 0.5, 0.8333, 0.246], ["H", 0.6667, 0.6667, 0.246], ["H", 0.6667, 0.1667, 0.246], ["H", 0.8333, 0.5, 0.246], ["H", 0.0, 0.8333, 0.246], ["H", 1.0, 0.3333, 0.246], ["La", 0.848, 0.4897, 0.7498], ["Y", 0.9931, 0.7951, 0.6373], ["O", 0.6936, 0.2362, 0.8443], ["O", 0.9318, 0.2415, 0.6651], ["O", 0.9858, 0.1864, 0.8665], ["La", 0.115, 0.387, 0.774], ["O", 0.2526, 0.1988, 0.8711], ["O", 0.8788, 0.1401, 0.9626], ["O", 0.0977, 0.753, 0.9013], ["La", 0.7929, 0.9806, 0.6423], ["O", 0.5569, 0.8016, 0.865], ["O", 0.6302, 0.5045, 0.866], ["O", 0.9606, 0.428, 0.7127], ["Y", 0.1677, 0.5421, 0.9431], ["La", 0.4015, 0.5872, 0.6348], ["O", 0.2014, 0.8695, 0.6612], ["O", 0.5901, 0.3025, 0.6762], ["O", 0.259, 0.2996, 0.673], ["O", 0.9141, 0.9485, 0.75], ["Y", 0.516, 0.6025, 0.8879], ["O", 0.3743, 0.0222, 0.9042], ["O", 0.5445, 0.6014, 0.6734], ["O", 0.4735, 0.4559, 0.6114], ["La", 0.7128, 0.4536, 0.8253], ["O", 0.3966, 0.1019, 0.8435], ["O", 0.4265, 0.3916, 0.9107], ["O", 0.2381, 0.0055, 0.7686], ["O", 0.3577, 0.1353, 0.6111], ["La", 0.5133, 0.0001, 0.8313], ["La", 0.4577, 0.395, 0.9541], ["La", 0.2277, 0.8039, 0.7591], ["La", 0.5011, 0.2507, 0.882], ["O", 0.7504, 0.3572, 0.8999], ["La", 0.495, 0.1726, 0.7633], ["O", 0.1674, 0.3708, 0.6122], ["La", 0.4519, 0.6857, 0.8226], ["O", 0.0802, 0.5725, 0.7747], ["O", 0.1564, 0.8348, 0.6074], ["La", 0.8283, 0.7768, 0.7134], ["O", 0.3858, 0.2849, 0.7413], ["La", 0.9163, 0.8628, 0.7991], ["O", 0.3263, 0.7132, 0.6101], ["La", 0.7373, 0.2274, 0.6925], ["O", 0.5556, 0.0532, 0.961], ["O", 0.0022, 0.7184, 0.7308], ["La", 0.8086, 0.9375, 0.8694], ["O", 0.6229, 0.9804, 0.6754], ["La", 0.1842, 0.2919, 0.8349], ["N", 0.2756, 0.7705, 0.8358], ["La", 0.1921, 0.9379, 0.9377], ["La", 0.6852, 0.9433, 0.7638], ["O", 0.8286, 0.1567, 0.611], ["N", 0.7106, 0.8798, 0.8101], ["O", 0.7304, 0.3516, 0.6095], ["O", 0.9667, 0.462, 0.9631], ["La", 0.7726, 0.2563, 0.9411], ["La", 0.6835, 0.4824, 0.639], ["Y", 0.8926, 0.3251, 0.8668], ["La", 0.4786, 0.7649, 0.6964], ["O", 0.3367, 0.5157, 0.8578], ["O", 0.8982, 0.6424, 0.8011], ["La", 0.5077, 0.8913, 0.9289], ["La", 0.2107, 0.2007, 0.631], ["O", 0.6423, 0.8154, 0.9606], ["O", 0.3189, 0.793, 0.7204], ["Y", 0.1101, 0.358, 0.6929], ["O", 0.6892, 0.5423, 0.7277], ["O", 0.0939, 0.1734, 0.7915], ["N", 0.2626, 0.7651, 0.9659], ["La", 0.358, 0.9325, 0.6298], ["O", 0.062, 0.4245, 0.9037], ["N", 0.9216, 0.5609, 0.654], ["O", 0.8179, 0.6714, 0.6098], ["N", 0.6583, 0.7469, 0.7932], ["O", 0.3222, 0.1657, 0.9617], ["O", 0.3621, 0.6499, 0.9145], ["Y", 0.8441, 0.9435, 0.9388], ["O", 0.4944, 0.9603, 0.7836], ["La", 0.0944, 0.6615, 0.69], ["O", 0.7428, 0.75, 0.9035], ["La", 0.8496, 0.6054, 0.895], ["O", 0.7406, 0.0333, 0.9111], ["O", 0.2194, 0.3871, 0.9601], ["La", 0.5386, 0.5325, 0.7648], ["O", 0.6239, 0.8114, 0.6133], ["O", 0.2484, 0.5722, 0.6765], ["O", 0.6081, 0.7617, 0.7326], ["O", 0.0398, 0.0091, 0.9092], ["La", 0.952, 0.3885, 0.6279], ["La", 0.1432, 0.2458, 0.9058], ["O", 0.8902, 0.8643, 0.6694], ["Y", 0.0652, 0.6115, 0.8189], ["O", 0.9703, 0.8891, 0.8459], ["La", 0.4708, 0.3874, 0.6981], ["O", 0.0034, 0.9999, 0.6143], ["O", 0.0539, 0.4101, 0.8276], ["O", 0.3339, 0.4882, 0.7929], ["N", 0.629, 0.3939, 0.7818], ["O", 0.6516, 0.3693, 0.9626], ["La", 0.2173, 0.6381, 0.8776], ["O", 0.0035, 0.9355, 0.9641], ["La", 0.1825, 0.9555, 0.8663], ["Y", 0.1438, 0.119, 0.7518], ["O", 0.1281, 0.294, 0.7337], ["O", 0.6904, 0.204, 0.7388], ["O", 0.9348, 0.5433, 0.8569]]}, "structure_after_r2scan": {"lattice_angstrom": [[9.567, 5.524, 0.0], [-9.567, 5.524, 0.0], [0.0, 0.0, 48.981]], "sites_fractional": [["Ga", 0.9994, 0.5037, 0.569], ["Ga", 0.1585, 0.8303, 0.5713], ["Ga", 0.9965, 0.9978, 0.5754], ["Ga", 0.1658, 0.342, 0.5741], ["Ga", 0.3314, 0.6755, 0.5736], ["Ga", 0.342, 0.164, 0.5738], ["Ga", 0.4966, 0.4947, 0.5742], ["Ga", 0.6612, 0.8278, 0.5753], ["Ga", 0.5023, 0.0007, 0.5644], ["Ga", 0.6731, 0.3367, 0.5746], ["Ga", 0.8281, 0.6677, 0.5728], ["Ga", 0.8321, 0.1627, 0.5736], ["N", 0.1663, 0.6689, 0.5582], ["N", 0.3311, 0.9962, 0.5586], ["N", 0.1703, 0.1701, 0.5629], ["N", 0.3335, 0.5061, 0.5609], ["N", 0.5007, 0.8328, 0.5587], ["N", 0.5039, 0.3316, 0.5604], ["N", 0.6592, 0.6631, 0.56], ["N", 0.8304, 0.9957, 0.5608], ["N", 0.6694, 0.1697, 0.5595], ["N", 0.8321, 0.5033, 0.5588], ["N", 0.9951, 0.8351, 0.5592], ["N", 0.9973, 0.3317, 0.5594], ["Ga", 0.1675, 0.6674, 0.5189], ["Ga", 0.3316, 0.9998, 0.5187], ["Ga", 0.1666, 0.1669, 0.5214], ["Ga", 0.3338, 0.5009, 0.5207], ["Ga", 0.5006, 0.8312, 0.519], ["Ga", 0.501, 0.3337, 0.5205], ["Ga", 0.6653, 0.6662, 0.5205], ["Ga", 0.8329, 0.9985, 0.5208], ["Ga", 0.6693, 0.1695, 0.5192], ["Ga", 0.8324, 0.5009, 0.5194], ["Ga", 0.9983, 0.8337, 0.5199], ["Ga", 0.0, 0.3324, 0.5195], ["N", 0.0, 0.5, 0.5067], ["N", 0.1667, 0.8333, 0.5067], ["N", 0.0, 0.0, 0.5067], ["N", 0.1667, 0.3333, 0.5067], ["N", 0.3333, 0.6667, 0.5067], ["N", 0.3333, 0.1667, 0.5067], ["N", 0.5, 0.5, 0.5067], ["N", 0.6667, 0.8333, 0.5067], ["N", 0.5, 0.0, 0.5067], ["N", 0.6667, 0.3333, 0.5067], ["N", 0.8333, 0.6667, 0.5067], ["N", 0.8333, 0.1667, 0.5067], ["Ga", 0.0, 0.5, 0.4668], ["Ga", 0.1667, 0.8333, 0.4668], ["Ga", 0.0, 0.0, 0.4668], ["Ga", 0.1667, 0.3333, 0.4668], ["Ga", 0.3333, 0.6667, 0.4668], ["Ga", 0.3333, 0.1667, 0.4668], ["Ga", 0.5, 0.5, 0.4668], ["Ga", 0.6667, 0.8333, 0.4668], ["Ga", 0.5, 0.0, 0.4668], ["Ga", 0.6667, 0.3333, 0.4668], ["Ga", 0.8333, 0.6667, 0.4668], ["Ga", 0.8333, 0.1667, 0.4668], ["N", 0.1667, 0.6667, 0.4537], ["N", 0.3333, 1.0, 0.4537], ["N", 0.1667, 0.1667, 0.4537], ["N", 0.3333, 0.5, 0.4537], ["N", 0.5, 0.8333, 0.4537], ["N", 0.5, 0.3333, 0.4537], ["N", 0.6667, 0.6667, 0.4537], ["N", 0.8333, 1.0, 0.4537], ["N", 0.6667, 0.1667, 0.4537], ["N", 0.8333, 0.5, 0.4537], ["N", 0.0, 0.8333, 0.4537], ["N", 1.0, 0.3333, 0.4537], ["Ga", 0.1667, 0.6667, 0.4138], ["Ga", 0.3333, 1.0, 0.4138], ["Ga", 0.1667, 0.1667, 0.4138], ["Ga", 0.3333, 0.5, 0.4138], ["Ga", 0.5, 0.8333, 0.4138], ["Ga", 0.5, 0.3333, 0.4138], ["Ga", 0.6667, 0.6667, 0.4138], ["Ga", 0.8333, 1.0, 0.4138], ["Ga", 0.6667, 0.1667, 0.4138], ["Ga", 0.8333, 0.5, 0.4138], ["Ga", 0.0, 0.8333, 0.4138], ["Ga", 1.0, 0.3333, 0.4138], ["N", 0.0, 0.5, 0.4007], ["N", 0.1667, 0.8333, 0.4007], ["N", 0.0, 0.0, 0.4007], ["N", 0.1667, 0.3333, 0.4007], ["N", 0.3333, 0.6667, 0.4007], ["N", 0.3333, 0.1667, 0.4007], ["N", 0.5, 0.5, 0.4007], ["N", 0.6667, 0.8333, 0.4007], ["N", 0.5, 0.0, 0.4007], ["N", 0.6667, 0.3333, 0.4007], ["N", 0.8333, 0.6667, 0.4007], ["N", 0.8333, 0.1667, 0.4007], ["Ga", 0.0, 0.5, 0.3607], ["Ga", 0.1667, 0.8333, 0.3607], ["Ga", 0.0, 0.0, 0.3607], ["Ga", 0.1667, 0.3333, 0.3607], ["Ga", 0.3333, 0.6667, 0.3607], ["Ga", 0.3333, 0.1667, 0.3607], ["Ga", 0.5, 0.5, 0.3607], ["Ga", 0.6667, 0.8333, 0.3607], ["Ga", 0.5, 0.0, 0.3607], ["Ga", 0.6667, 0.3333, 0.3607], ["Ga", 0.8333, 0.6667, 0.3607], ["Ga", 0.8333, 0.1667, 0.3607], ["N", 0.1667, 0.6667, 0.3477], ["N", 0.3333, 1.0, 0.3477], ["N", 0.1667, 0.1667, 0.3477], ["N", 0.3333, 0.5, 0.3477], ["N", 0.5, 0.8333, 0.3477], ["N", 0.5, 0.3333, 0.3477], ["N", 0.6667, 0.6667, 0.3477], ["N", 0.8333, 1.0, 0.3477], ["N", 0.6667, 0.1667, 0.3477], ["N", 0.8333, 0.5, 0.3477], ["N", 0.0, 0.8333, 0.3477], ["N", 1.0, 0.3333, 0.3477], ["H", 0.3333, 1.0, 0.3268], ["H", 0.1667, 0.1667, 0.3268], ["H", 0.3333, 0.5, 0.3268], ["H", 0.5, 0.8333, 0.3268], ["H", 0.6667, 0.6667, 0.3268], ["H", 0.6667, 0.1667, 0.3268], ["H", 0.8333, 0.5, 0.3268], ["H", 0.0, 0.8333, 0.3268], ["H", 1.0, 0.3333, 0.3268], ["Ga", 0.9918, 0.492, 0.0003], ["Ga", 0.1825, 0.8184, 0.9987], ["Ga", 0.003, 0.9932, 0.9992], ["Ga", 0.1723, 0.3403, 0.9972], ["Ga", 0.3277, 0.6823, 0.9992], ["Ga", 0.3256, 0.1572, 0.0013], ["Ga", 0.5013, 0.5102, 0.0012], ["Ga", 0.6649, 0.835, 0.9987], ["Ga", 0.5087, 0.0118, 0.9975], ["Ga", 0.6626, 0.3372, 0.9994], ["Ga", 0.8406, 0.6708, 0.0059], ["Ga", 0.8435, 0.1632, 0.9991], ["N", 0.1556, 0.6522, 0.0159], ["N", 0.3362, 0.9962, 0.0127], ["N", 0.1632, 0.1681, 0.0122], ["N", 0.3338, 0.5121, 0.0125], ["N", 0.5022, 0.8406, 0.0123], ["N", 0.4931, 0.3302, 0.0132], ["N", 0.6733, 0.6729, 0.0133], ["N", 0.8357, 0.9938, 0.0128], ["N", 0.6774, 0.1751, 0.012], ["N", 0.8295, 0.4992, 0.0137], ["N", 0.0135, 0.8312, 0.0129], ["N", 0.0039, 0.3313, 0.0128], ["Ga", 0.1653, 0.665, 0.0541], ["Ga", 0.3344, 0.9992, 0.0526], ["Ga", 0.1657, 0.1678, 0.0523], ["Ga", 0.3318, 0.5017, 0.0524], ["Ga", 0.4999, 0.8346, 0.0523], ["Ga", 0.4992, 0.3327, 0.0529], ["Ga", 0.6658, 0.6678, 0.0537], ["Ga", 0.8335, 0.9993, 0.0524], ["Ga", 0.6683, 0.1674, 0.052], ["Ga", 0.8333, 0.498, 0.0537], ["Ga", 0.0046, 0.8355, 0.0532], ["Ga", 0.0011, 0.3329, 0.0523], ["N", 0.0, 0.5, 0.0661], ["N", 0.1667, 0.8333, 0.0661], ["N", 0.0, 0.0, 0.0661], ["N", 0.1667, 0.3333, 0.0661], ["N", 0.3333, 0.6667, 0.0661], ["N", 0.3333, 0.1667, 0.0661], ["N", 0.5, 0.5, 0.0661], ["N", 0.6667, 0.8333, 0.0661], ["N", 0.5, 0.0, 0.0661], ["N", 0.6667, 0.3333, 0.0661], ["N", 0.8333, 0.6667, 0.0661], ["N", 0.8333, 0.1667, 0.0661], ["Ga", 0.0, 0.5, 0.106], ["Ga", 0.1667, 0.8333, 0.106], ["Ga", 0.0, 0.0, 0.106], ["Ga", 0.1667, 0.3333, 0.106], ["Ga", 0.3333, 0.6667, 0.106], ["Ga", 0.3333, 0.1667, 0.106], ["Ga", 0.5, 0.5, 0.106], ["Ga", 0.6667, 0.8333, 0.106], ["Ga", 0.5, 0.0, 0.106], ["Ga", 0.6667, 0.3333, 0.106], ["Ga", 0.8333, 0.6667, 0.106], ["Ga", 0.8333, 0.1667, 0.106], ["N", 0.1667, 0.6667, 0.1191], ["N", 0.3333, 1.0, 0.1191], ["N", 0.1667, 0.1667, 0.1191], ["N", 0.3333, 0.5, 0.1191], ["N", 0.5, 0.8333, 0.1191], ["N", 0.5, 0.3333, 0.1191], ["N", 0.6667, 0.6667, 0.1191], ["N", 0.8333, 1.0, 0.1191], ["N", 0.6667, 0.1667, 0.1191], ["N", 0.8333, 0.5, 0.1191], ["N", 0.0, 0.8333, 0.1191], ["N", 1.0, 0.3333, 0.1191], ["Ga", 0.1667, 0.6667, 0.1591], ["Ga", 0.3333, 1.0, 0.1591], ["Ga", 0.1667, 0.1667, 0.1591], ["Ga", 0.3333, 0.5, 0.1591], ["Ga", 0.5, 0.8333, 0.1591], ["Ga", 0.5, 0.3333, 0.1591], ["Ga", 0.6667, 0.6667, 0.1591], ["Ga", 0.8333, 1.0, 0.1591], ["Ga", 0.6667, 0.1667, 0.1591], ["Ga", 0.8333, 0.5, 0.1591], ["Ga", 0.0, 0.8333, 0.1591], ["Ga", 1.0, 0.3333, 0.1591], ["N", 0.0, 0.5, 0.1721], ["N", 0.1667, 0.8333, 0.1721], ["N", 0.0, 0.0, 0.1721], ["N", 0.1667, 0.3333, 0.1721], ["N", 0.3333, 0.6667, 0.1721], ["N", 0.3333, 0.1667, 0.1721], ["N", 0.5, 0.5, 0.1721], ["N", 0.6667, 0.8333, 0.1721], ["N", 0.5, 0.0, 0.1721], ["N", 0.6667, 0.3333, 0.1721], ["N", 0.8333, 0.6667, 0.1721], ["N", 0.8333, 0.1667, 0.1721], ["Ga", 0.0, 0.5, 0.2121], ["Ga", 0.1667, 0.8333, 0.2121], ["Ga", 0.0, 0.0, 0.2121], ["Ga", 0.1667, 0.3333, 0.2121], ["Ga", 0.3333, 0.6667, 0.2121], ["Ga", 0.3333, 0.1667, 0.2121], ["Ga", 0.5, 0.5, 0.2121], ["Ga", 0.6667, 0.8333, 0.2121], ["Ga", 0.5, 0.0, 0.2121], ["Ga", 0.6667, 0.3333, 0.2121], ["Ga", 0.8333, 0.6667, 0.2121], ["Ga", 0.8333, 0.1667, 0.2121], ["N", 0.1667, 0.6667, 0.2252], ["N", 0.3333, 1.0, 0.2252], ["N", 0.1667, 0.1667, 0.2252], ["N", 0.3333, 0.5, 0.2252], ["N", 0.5, 0.8333, 0.2252], ["N", 0.5, 0.3333, 0.2252], ["N", 0.6667, 0.6667, 0.2252], ["N", 0.8333, 1.0, 0.2252], ["N", 0.6667, 0.1667, 0.2252], ["N", 0.8333, 0.5, 0.2252], ["N", 0.0, 0.8333, 0.2252], ["N", 1.0, 0.3333, 0.2252], ["H", 0.3333, 1.0, 0.246], ["H", 0.1667, 0.1667, 0.246], ["H", 0.3333, 0.5, 0.246], ["H", 0.5, 0.8333, 0.246], ["H", 0.6667, 0.6667, 0.246], ["H", 0.6667, 0.1667, 0.246], ["H", 0.8333, 0.5, 0.246], ["H", 0.0, 0.8333, 0.246], ["H", 1.0, 0.3333, 0.246], ["La", 0.84, 0.5205, 0.7515], ["Y", 0.9829, 0.7951, 0.6372], ["O", 0.68, 0.2563, 0.8413], ["O", 0.9027, 0.2382, 0.668], ["O", 0.9605, 0.1977, 0.8629], ["La", 0.1219, 0.4287, 0.7626], ["O", 0.2313, 0.2167, 0.8627], ["O", 0.8701, 0.1479, 0.9622], ["O", 0.0866, 0.7716, 0.8991], ["La", 0.7805, 0.9842, 0.6414], ["O", 0.5434, 0.8201, 0.8637], ["O", 0.6171, 0.5297, 0.8633], ["O", 0.9876, 0.4406, 0.7203], ["Y", 0.1647, 0.5393, 0.9429], ["La", 0.3738, 0.5671, 0.636], ["O", 0.1871, 0.8745, 0.6623], ["O", 0.5677, 0.3058, 0.6767], ["O", 0.2535, 0.3209, 0.6684], ["O", 0.9007, 0.978, 0.7441], ["Y", 0.4982, 0.6163, 0.886], ["O", 0.3358, 0.0734, 0.9022], ["O", 0.5203, 0.6058, 0.6742], ["O", 0.4701, 0.457, 0.6112], ["La", 0.6999, 0.4772, 0.8235], ["O", 0.3845, 0.114, 0.8407], ["O", 0.4041, 0.4029, 0.906], ["O", 0.1576, 0.9872, 0.7757], ["O", 0.3564, 0.1312, 0.6107], ["La", 0.5023, 0.015, 0.8313], ["La", 0.4465, 0.3597, 0.9488], ["La", 0.2241, 0.8344, 0.7607], ["La", 0.4842, 0.2746, 0.877], ["O", 0.7313, 0.3748, 0.8987], ["La", 0.4896, 0.1847, 0.7649], ["O", 0.1615, 0.3643, 0.6118], ["La", 0.437, 0.7084, 0.8208], ["O", 0.0854, 0.6075, 0.7747], ["O", 0.1487, 0.8316, 0.6079], ["La", 0.8101, 0.7888, 0.7116], ["O", 0.3506, 0.204, 0.7343], ["La", 0.9132, 0.8806, 0.7974], ["O", 0.3307, 0.7178, 0.61], ["La", 0.6959, 0.2088, 0.6919], ["O", 0.5465, 0.0569, 0.9609], ["O", 0.9801, 0.7324, 0.7299], ["La", 0.7932, 0.9504, 0.8679], ["O", 0.5829, 0.9781, 0.6706], ["La", 0.1604, 0.3191, 0.8286], ["N", 0.2573, 0.7892, 0.8361], ["La", 0.1775, 0.9454, 0.9359], ["La", 0.6802, 0.97, 0.7621], ["O", 0.8326, 0.1648, 0.6105], ["N", 0.7018, 0.8994, 0.8078], ["O", 0.7191, 0.3529, 0.6109], ["O", 0.9658, 0.4666, 0.963], ["La", 0.7709, 0.2662, 0.9389], ["La", 0.6701, 0.4862, 0.6406], ["Y", 0.8743, 0.342, 0.865], ["La", 0.4561, 0.7671, 0.6958], ["O", 0.3211, 0.5347, 0.8551], ["O", 0.8833, 0.6539, 0.7966], ["La", 0.5067, 0.8812, 0.9333], ["La", 0.2045, 0.1921, 0.6303], ["O", 0.6469, 0.8285, 0.9611], ["O", 0.2924, 0.7808, 0.7214], ["Y", 0.1003, 0.3655, 0.6916], ["O", 0.67, 0.5525, 0.7269], ["O", 0.0772, 0.2186, 0.7839], ["N", 0.2655, 0.7618, 0.9664], ["La", 0.3502, 0.9268, 0.6321], ["O", 0.0441, 0.4312, 0.9031], ["N", 0.9065, 0.5631, 0.6559], ["O", 0.8119, 0.6682, 0.6095], ["N", 0.6505, 0.7714, 0.7926], ["O", 0.3072, 0.1441, 0.9636], ["O", 0.3467, 0.6573, 0.9128], ["Y", 0.8441, 0.9628, 0.9375], ["O", 0.4686, 0.9638, 0.7831], ["La", 0.0802, 0.6692, 0.6922], ["O", 0.7241, 0.7642, 0.9026], ["La", 0.8333, 0.6249, 0.8931], ["O", 0.7296, 0.0464, 0.9113], ["O", 0.2157, 0.3854, 0.9599], ["La", 0.5393, 0.5752, 0.7649], ["O", 0.6305, 0.8212, 0.6119], ["O", 0.2186, 0.5725, 0.6728], ["O", 0.5954, 0.7816, 0.7309], ["O", 0.0231, 0.0246, 0.9066], ["La", 0.9388, 0.3935, 0.6304], ["La", 0.1354, 0.2612, 0.8994], ["O", 0.8771, 0.8697, 0.6675], ["Y", 0.0525, 0.6317, 0.8182], ["O", 0.9454, 0.8873, 0.8443], ["La", 0.4398, 0.3825, 0.7009], ["O", 0.9961, 0.998, 0.6136], ["O", 0.0356, 0.4348, 0.8292], ["O", 0.3266, 0.5176, 0.7895], ["N", 0.6133, 0.4105, 0.78], ["O", 0.6514, 0.3642, 0.9624], ["La", 0.198, 0.6487, 0.8771], ["O", 0.9943, 0.9408, 0.9631], ["La", 0.1666, 0.9711, 0.8636], ["Y", 0.1304, 0.1298, 0.7495], ["O", 0.2093, 0.3513, 0.7277], ["O", 0.6634, 0.1761, 0.7384], ["O", 0.9143, 0.5622, 0.8552]]}, "definitions": "The barrier for holes is the channel's valence edge less the insulator's, and that for electrons is the insulator's conduction edge less the channel's. By our own rule, the glass's valence edge passes over one filled level for every 20 anions, which in oxides usually puts it 0.2 to 0.7 eV under the highest, and with nitrogen can put it further. Its conduction edge passes over up to as many empty levels that are spread over fewer than ten atoms.", "run_times": ["r²SCAN and HSE06 on the channel's crystal (4 atoms): 11 s on 16 vCPUs (Intel Xeon).", "melt, quench and vibrations of the glass with PET-MAD, 6 runs (97 atoms): 1,640 to 1,784 s each on 4 vCPUs (AMD EPYC).", "r²SCAN relaxation of the glass in the DFT code, 6 runs (97 atoms): 188 to 955 s each on 16 vCPUs (AMD EPYC, Intel Xeon).", "levels of the glass in the DFT code, once with HSE06 and twice with dielectric-dependent PBE0, 6 runs (97 atoms): 416 to 800 s each on 16 vCPUs (AMD EPYC, Intel Xeon).", "melt and quench of the insulator on the channel with PET-MAD, 10 runs (274 atoms): 851 to 2,939 s each on 16 vCPUs (AMD EPYC, Intel Xeon).", "r²SCAN relaxation of the stack in the DFT code, 10 runs (364 atoms): 649 to 2,013 s each on 16 vCPUs (AMD EPYC, Intel Xeon)."]}